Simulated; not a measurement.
{"formula": "Ba3Sr2InAl5", "space_group": "P-6m2", "property": "magnetic ground state among collinear orders", "method": {"name": "r²SCAN", "program": "dft", "known_error": "On metals with no moment on V to Ni or in an f shell in our tests, it told rightly whether a magnet has a net moment or is an antiferromagnet in 4 of 7, gave moments to 7 of 18 that have no magnetic order, and made weak magnets' moments several times too large. Its competing phases and elements may have used any of our builds. Put on one zero, their energies agreed within 0.13 meV per atom in nine of ten, but about one magnetic run in fifty ended in another state."}, "notes": ["The moments are spins alone, and a site's is that within a sphere whose radius is about 0.4 of its atom's shortest bond.", "A label such as Ba1 counts that element's sites, in the structure's order."], "caution": "Some of these results are doubtful; see the notes after them.", "values": {"magnetic_order": "ferromagnetic", "kind_of_order_is_decided_in_this_method": true, "net_moment_μB_per_formula_unit": 0.59, "magnetisation_T": 0.02, "site_moments_μB": {"Ba1": 0.05, "In": 0.18}, "spin_polarisation_at_fermi_level_percent": -14, "list_of_orders": [{"order": "parallel spins", "energy_meV_per_magnetic_atom": 0}, {"order": "spins opposed in all of the In–In pairs at 11.27 Å", "energy_meV_per_magnetic_atom": 6.2}, {"order": "no moments", "energy_meV_per_magnetic_atom": 26}]}, "structure": {"cell": {"a": 5.958, "c": 11.273}, "sites": [["Ba", "1a", 0, 0, 0], ["Ba", "2h", "1/3", "2/3", 0.2034], ["Sr", "2i", "2/3", "1/3", 0.3352], ["In", "1e", "2/3", "1/3", 0], ["Al", "2g", 0, 0, 0.3193], ["Al", "3k", 0.174, 0.826, 0.5]], "relaxed_in": "r²SCAN", "starting_structure": "a calculated one from the Open Quantum Materials Database"}, "ground_state": {"method": "r²SCAN", "program": "dft", "energy_above_hull_meV_per_atom": 8}, "notes_on_the_results": {"notes": ["By their coarse meshes of k-points, the list's energies can be several meV off.", "The polarisation is averaged over about 0.1 eV, and is negative since it favours the minority spin.", "DFT often gives a metal weak moments that the real one lacks, so this one's may not be real.", "This is the lowest state found from five collinear starts. The list's distances and energies, per In, are from rougher runs with fewer k-points, on the structure relaxed from parallel spins. With the full k-points, and relaxed only where that promised a gain, the best other state lies 4.5 meV per In higher."]}}